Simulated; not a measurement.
{"formula": "CsRb2CrH6", "space_group": "Fm-3m", "property": "band gap", "method": {"name": "HSE06, without phonons or spin–orbit coupling", "program": "dft", "known_error": "In our tests on 44 magnetic insulators of 3d metals, HSE06 missed the measured gap, mostly an edge of absorption, by 0.7 eV on average, and was usually too wide."}, "notes": ["Whether the gap is direct is judged in the zone of the magnetic cell, which is twice as large as the crystal's primitive cell and folds its bands.", "HSE06 can open a false gap in a magnetic chalcogenide, pnictide or intermetallic compound of V, Cr, Fe, Co or Ni that is really a metal, or make a real gap far too wide: in one of our tests three times the measured one.", "Excitations within a partly filled d shell can absorb light far below this gap.", "The remaining notes are on the crystal's structure and ground state.", "r²SCAN can choose the wrong magnetic order, or give one to a crystal that really has none."], "values": {"band_gap_eV": 4.39, "gap_type": "direct", "least_direct_gap_eV": 4.39}, "structure": {"cell": {"a": 9.052}, "sites": [["Cs", "4a", 0, 0, 0], ["Rb", "8c", 0.25, 0.25, 0.25], ["Cr", "4b", 0.5, 0.5, 0.5], ["H", "24e", 0.3081, 0, 0]], "relaxed_in": "r²SCAN", "starting_structure": "a calculated one from the Alexandria database"}, "ground_state": {"method": "r²SCAN", "program": "dft", "energy_above_hull_meV_per_atom": 35, "band_gap_eV": 2.85, "magnetic_order": "antiferromagnetic"}, "notes_on_the_results": {"notes": ["The remaining notes are on the crystal's structure and ground state.", "The crystal's relaxation began in space group Pmmn with 20 atoms in the primitive cell, and ended within 0.03 Å of the higher symmetry of space group Fm-3m."]}, "run_times": {"this_property": ["HSE06 single point with band energies (20 atoms, 24 k-points, bands at 2 k-points, spin-polarised): 21 s on 16 vCPUs (Intel Xeon)."]}}